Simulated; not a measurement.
{"formula": "LaAsO4", "space_group": "P2_1/c", "property": "Bader charges", "method": {"name": "r²SCAN, with Bader's analysis of the density", "program": "our DFT code", "known_error": "In our tests on over 100 crystals, our DFT code's and VASP's mean charges of an element differed by 0.01 e in the median, and by about 0.3 e at most, in perchlorates, where our DFT code's match a calculation with all the electrons."}, "notes": ["A Bader charge is not an oxidation state: in a salt it's usually smaller, and in an alloy it also counts how the atoms share the space.", "Our own script averages the atoms' charges, and gives any maximum of the density on a bond between two like atoms of a non-metal or metalloid to those atoms.", "The remaining notes are on the crystal's structure and ground state.", "The gap in r²SCAN is typically 20 to 30% too narrow, by our tests."], "values": {"mean_charges_e": {"La": 2.31, "As": 2.82, "O": -1.28}, "mean_basin_volumes_Å3": {"La": 17.9, "As": 7.6, "O": 14.5}}, "structure": {"cell": {"a": 6.777, "b": 7.234, "c": 8.448, "beta": 126.32}, "sites": [["La", "4e", 0.1829, 0.1544, 0.2823], ["As", "4e", 0.3094, 0.6632, 0.1958], ["O", "4e", 0.1067, 0.6597, 0.6103], ["O", "4e", 0.1791, 0.0019, 0.7471], ["O", "4e", 0.3416, 0.6086, 0.0174], ["O", "4e", 0.3986, 0.2142, 0.1195]], "relaxed_in": "r²SCAN", "starting_structure": "a calculated one from the Materials Project"}, "ground_state": {"method": "r²SCAN", "program": "our DFT code", "energy_above_hull_meV_per_atom": 0, "magnetic_order": "none"}, "run_times": {"this_property": ["Our DFT code, r²SCAN single point with Bader charges (24 atoms, 126 k-points): 14 s on 16 vCPUs (AMD EPYC)."]}}